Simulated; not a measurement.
{"formula": "CaScMg", "space_group": "P4/nmm", "property": "magnetic ground state among collinear orders", "method": {"name": "r²SCAN", "program": "dft", "known_error": "On metals with no moment on V to Ni or in an f shell in our tests, it told rightly whether a magnet has a net moment or is an antiferromagnet in 4 of 7, gave moments to 7 of 18 that have no magnetic order, and made weak magnets' moments several times too large. Its competing phases and elements may have used any of our builds. Put on one zero, their energies agreed within 0.13 meV per atom in nine of ten, but about one magnetic run in fifty ended in another state."}, "notes": ["The moments are spins alone, and a site's is that within a sphere whose radius is about 0.4 of its atom's shortest bond.", "r²SCAN can give a metal moments that are too large, or that the real one lacks, and can choose the wrong order."], "caution": "Some of these results are doubtful; see the notes after them.", "values": {"magnetic_order": "antiferromagnetic", "kind_of_order_is_decided_in_this_method": true, "net_moment_μB_per_formula_unit": 0.0, "site_moments_μB": {"Sc": [0.29, -0.29], "Mg": [0.03, -0.03]}, "list_of_orders": [{"order": "the ground state's order (spins opposed in all of the Sc–Sc pairs at 11.08 Å)", "energy_meV_per_magnetic_atom": -15.8}, {"order": "parallel spins", "energy_meV_per_magnetic_atom": 0}, {"order": "no moments", "energy_meV_per_magnetic_atom": 25}]}, "structure": {"origin_choice": 2, "cell": {"a": 3.744, "c": 12.581}, "sites": [["Ca", "2c", 0.25, 0.25, 0.1213], ["Sc", "2c", 0.25, 0.25, 0.428], ["Mg", "2c", 0.25, 0.25, 0.7037]], "relaxed_in": "r²SCAN", "starting_structure": "a calculated one from the Alexandria database"}, "ground_state": {"method": "r²SCAN", "program": "dft", "energy_above_hull_meV_per_atom": 49}, "notes_on_the_results": {"notes": ["By their coarse meshes of k-points, the list's energies can be several meV off.", "Spins are parallel out to 11.06 Å, and opposed in all of the Sc–Sc pairs at 11.09 Å and in none at 11.23 Å. The spins form (001) layers 1.8 to 10.8 Å apart, two up and two down.", "This is the lowest state found from seven collinear starts. The list's distances and energies, per Sc, are from rougher runs with fewer k-points, on the structure relaxed from parallel spins. With the two compared states relaxed and with the full k-points, this state lies 21 meV per Sc below parallel spins."]}}